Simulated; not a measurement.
{"formula": "Mg3Zn2Sn", "space_group": "P4/mmm", "property": "Bader charges", "method": {"name": "r²SCAN, with Bader's analysis of the density", "program": "our DFT code", "known_error": "In our tests on over 100 crystals, our DFT code's and VASP's mean charges of an element differed by 0.01 e in the median, and by about 0.3 e at most, in perchlorates, where our DFT code's match a calculation with all the electrons."}, "notes": ["A Bader charge is not an oxidation state: in a salt it's usually smaller, and in an alloy it also counts how the atoms share the space.", "Our own script averages the atoms' charges, and gives any maximum of the density on a bond between two like atoms of a non-metal or metalloid to those atoms.", "Electrons between the atoms, as in an electride, count as an atom's unless the density has a maximum there.", "The values leave out spin–orbit coupling."], "structure": {"cell": {"a": 3.299, "c": 10.71}, "sites": [["Mg", "1a", 0, 0, 0], ["Mg", "2g", 0, 0, 0.2982], ["Zn", "2h", 0.5, 0.5, 0.1451], ["Sn", "1d", 0.5, 0.5, 0.5]], "relaxed_in": "r²SCAN", "starting_structure": "a calculated one from the Alexandria database"}, "values": {"mean_charges_e": {"Mg": 1.53, "Zn": -1.65, "Sn": -1.28}, "mean_basin_volumes_Å3": {"Mg": 6.8, "Zn": 29.5, "Sn": 37.0}}, "ground_state": {"method": "r²SCAN", "program": "our DFT code", "energy_above_hull_meV_per_atom": 153, "magnetic_order": "none"}, "run_times": {"this_property": ["Our DFT code, r²SCAN single point with Bader charges (6 atoms, 726 k-points): 7 s on 4 vCPUs (AMD EPYC)."]}}